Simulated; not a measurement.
{"formula": "Rb2NaGaAs2", "space_group": "Ibam", "property": "refractive index and optical absorption", "method": {"name": "r²SCAN+rVV10 by independent particles, moved to HSE06's gap, without excitons, local fields, phonons or spin–orbit coupling", "program": "dft", "known_error": "In our tests on 54 crystals with direct gaps over 1.2 eV, it missed the refractive index measured below the gap by 3% on average, while Abbe numbers were about a quarter too high, and absorption near the edge was often only half the measured."}, "notes": ["The onsets share the error of HSE06's gap. In our tests on 150 semiconductors to which it gave 1 to 4 eV, HSE06 missed the measured gap by 0.3 eV on average, and was up to about 1 eV too narrow in ionic ones.", "The remaining notes are on the crystal's structure and ground state.", "The gap in r²SCAN+rVV10 is typically 20 to 30% too narrow, by our tests."], "caution": "Some of these results are doubtful; see the notes after them.", "values": {"refractive_index_at_long_wavelengths": 2.65, "electronic_permittivity": 7.0, "refractive_index_at_589_nm": 3.27, "refractive_index_at_589_nm_by_polarisation": {"along a": 3.17, "along b": 3.26, "along c": 3.39}, "birefringence_at_long_wavelengths": 0.175, "birefringence_at_589_nm": 0.224, "abbe_number": null, "onset_of_direct_absorption_at_1_per_μm_eV": 1.77, "onset_above_band_gap_eV": 0.18, "onset_of_direct_absorption_at_10_per_μm_eV": 2.3, "direct_absorption_at_589_nm_per_μm": 4.8, "efficiency_of_an_ideal_solar_cell_0.5_μm_thick_by_direct_absorption_percent": 25.5}, "structure": {"cell": {"a": 6.783, "b": 15.33, "c": 6.604}, "sites": [["Rb", "8j", 0.2352, 0.1726, 0], ["Na", "4a", 0, 0, 0.25], ["Ga", "4b", 0.5, 0, 0.25], ["As", "8j", 0.2021, 0.4101, 0]], "relaxed_in": "r²SCAN+rVV10", "starting_structure": "a calculated one, made by putting other elements into a structure from the Materials Project or the Crystallography Open Database and relaxing it with the learned potential PET-OMat"}, "ground_state": {"method": "r²SCAN+rVV10", "program": "dft", "energy_above_hull_meV_per_atom": 0, "magnetic_order": "none"}, "notes_on_the_results": {"notes": ["Every transition is moved up by 0.27 eV, which makes the least direct gap 1.62 eV, as in HSE06. The band gap in HSE06 is 1.60 eV, and without phonons nothing is absorbed between the two.", "The transition across r²SCAN+rVV10's least direct gap, at Γ, is allowed: its Kane energy 2|p|²/m is 2.64 eV, as a mean over polarisations (7.9 along a, 0.00 along b and 0.00 along c).", "Some polarisation reaches 1 per μm at 1.65 eV, and at 1.93 eV all of them do, a spread of 0.28 eV. By axis, it is first reached at 1.65 eV along a, 1.93 eV along b and 1.81 eV along c.", "Up to 9 eV, the mean ε₂, smoothed by 0.1 eV, has a peak of 12 at 4.1 eV.", "Light of 589 nm lies above the direct gap, so the index there is the real part of a complex one, which we haven't tested and which can change fast with the wavelength. The mean index rises by 0.1316 from 656 to 486 nm, for an Abbe number of 17.3, which doesn't count, since the crystal absorbs at or near those wavelengths.", "Sunlight (AM1.5G) offers 25.5 mA/cm² above the band gap of 1.60 eV, of which a film 500 nm thick on a mirror, with no reflection at its front, absorbs 21.3. With only the radiative loss of a perfect absorber with that gap, a film's efficiency would be 25.5%."]}, "run_times": {"this_property": ["HSE06 single point with band energies (12 atoms, 48 k-points, bands at 5 k-points): 44 s on 16 vCPUs (Intel Xeon).", "r²SCAN+rVV10 single point with independent-particle optics (12 atoms, 48 k-points, 131 bands, k·p interpolation between the k-points): 1.8 min on 4 vCPUs (Intel Xeon).", "r²SCAN+rVV10 single point with independent-particle optics (12 atoms, 48 k-points, 1 k-point for the optics, 20 empty bands): 59 s on 4 vCPUs (Intel Xeon).", "Together these used 23 vCPU-minutes."]}}